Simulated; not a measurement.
{"formula": "Rb3NaSc2Cl9", "space_group": "P-3m1", "property": "a calculation that gave no result", "of": {"calculation": "magnetocrystalline anisotropy", "settings": {"functional": "r2SCAN", "self-consistent": false}}, "method": {"name": "magnetocrystalline anisotropy, for the crystal as relaxed in r²SCAN+rVV10", "program": "dft"}, "notes": ["The remaining notes are on the crystal's structure and ground state.", "Without a U, r²SCAN+rVV10 can turn an insulating oxide or halide with moments into a metal.", "r²SCAN+rVV10 can give a metal moments that are too large, or that the real one lacks, and can choose the wrong order."], "caution": "The crystal's structure or ground state is in some doubt; see the notes after the results.", "structure": {"cell": {"a": 7.254, "c": 8.856}, "sites": [["Rb", "1a", 0, 0, 0], ["Rb", "2d", "1/3", "2/3", 0.3477], ["Na", "1b", 0, 0, 0.5], ["Sc", "2d", "1/3", "2/3", 0.8347], ["Cl", "3e", 0.5, 0, 0], ["Cl", "6i", 0.1704, 0.8296, 0.6776]], "relaxed_in": "r²SCAN+rVV10", "starting_structure": "a calculated one from the Alexandria database"}, "ground_state": {"method": "r²SCAN+rVV10", "program": "dft", "energy_above_hull_meV_per_atom": 19, "magnetic_order": "ferromagnetic", "kind_of_order_is_decided_in_this_method": false}, "notes_on_the_results": {"notes": ["The anisotropy is not settled, since the spins' response to spin–orbit coupling could not be solved.", "The remaining notes are on the crystal's structure and ground state.", "The magnetic order is undecided, since the lowest states are too close to rank with confidence.", "The Sc ions lie on a symmetry axis and, by a rough count from the net moment, may have their d level partly filled. Uniform strains that split it led to no clearly lower state, but no run started from a Jahn–Teller distortion that alternates from ion to ion. So r²SCAN+rVV10 could have missed a gap that needs such a distortion, or an order of the orbitals or charges."]}, "run_times": {"this_calculation": ["r²SCAN single point with force-theorem magnetic anisotropy, stopped by an error (15 atoms, 5×5×5 k-mesh, spin-polarised): 93 s on 16 vCPUs (Intel Xeon)."]}}